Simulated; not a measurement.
{"formula": "InGa2As3", "space_group": "Cc", "property": "point defect", "of": {"defect": "In on Ga's site", "site": ["Ga", "4a", 0.4992, 0.246, -0.0006]}, "method": {"name": "r²SCAN+rVV10 supercell at one k-point, searched from several starting structures in PBEsol, corrected for its size, and set against HSE06's band edges", "program": "VASP 6.6.1, with our DFT code for the band edges and the permittivity, and pydefect 0.10.1 for the correction", "known_error": "This sort of defect wasn't checked systematically, but donors' levels deeper than 0.1 eV were 0.4 eV from measured ones on average, and anion vacancies' 0.6 eV; formation energies were 0.5 eV off for Schottky and Frenkel pairs, nearly all in halides, and a like calculation of neutral oxygen vacancies was 0.8 eV off."}, "notes": ["Charges from +2 to −2 were calculated, in a supercell of 48 atoms whose images lie 10.8 Å apart. There, at one mean-value k-point, away from Γ, VASP relaxed 17 defect structures with PBEsol, and then, with r²SCAN+rVV10, the best at each charge that the defect held. A relaxation stops, often at its first step in the second functional, once it is predicted to gain under 4 meV more in the first or 8 meV in the second, and that gain is counted. One that runs out of steps may have up to 50 meV left. The size correction (after Kumagai and Oba) uses a static permittivity of 14.3 to 14.4 by axis. Of two sites it is on the one that is lowest at a charge of 0, by 0.04 eV in PBEsol. Its other charges were started only there, and on another site its levels may differ.", "An electron that might trap itself beside it wasn't sought. Only the nearest neighbours are listed, so longer bonds may be left out."], "caution": "Some of these results are doubtful; see the notes after them.", "values": {"host_band_gap_eV": 1.01, "stable_charges": [0], "transition_levels": [], "formation_energy_with_fermi_level_at_valence_band_top_eV": {"0": 0.08}, "formation_energy_with_fermi_level_in_mid_gap_eV": 0.08, "growth_for_these_energies": {"favours_the_defect": "most", "chemical_potentials_from_elements_at_0_K_eV": {"In": -0.72, "Ga": -0.88}, "in_equilibrium_with": ["the phases into which the crystal would decompose, in its place", "solid GaAs from the Materials Project", "solid InAs from the Materials Project"]}}, "structure": {"cell": {"a": 7.085, "b": 12.295, "c": 7.073, "beta": 109.27}, "sites": [["In", "4a", 0, 0.086, 0], ["Ga", "4a", 0.0003, 0.417, -0.0001], ["Ga", "4a", 0.4992, 0.246, -0.0006], ["As", "4a", 0.364, 0.4071, 0.1102], ["As", "4a", 0.3675, 0.2399, 0.6302], ["As", "4a", 0.3918, 0.0817, 0.1321]], "relaxed_in": "r²SCAN+rVV10", "starting_structure": "a calculated one from the Alexandria database"}, "ground_state": {"method": "r²SCAN+rVV10", "program": "our DFT code", "energy_above_hull_meV_per_atom": 11, "magnetic_order": "none"}, "notes_on_the_results": {"notes": ["Aligned by the mean electrostatic potential, HSE06's valence-band top lies 0.15 eV below r²SCAN+rVV10's, and its conduction-band bottom 0.23 eV above r²SCAN+rVV10's, whose gap is 0.63 eV with the supercell's settings. Unless it is said below, a deep level stays put while those edges move, so its depth changes by that edge's shift.", "The defect is neutral at every Fermi level, with no level in the gap.", "At a charge of 0, it has 4 As at 2.58 to 2.62 Å, where Ga had 4 As at 2.44 to 2.47 Å.", "These energies put the crystal 11 meV per atom above its competing phases of other formulas, which is within the functional's error, so it is taken as level with them, which narrows the chemical potentials' range or fixes them.", "With the Fermi level at the valence-band top, the formation energy is 4.93 eV at a charge of −2. By these runs that charge is never stable, and in a larger cell the defect may not keep it.", "The remaining notes are on the crystal's structure and ground state.", "At its size, the gap in r²SCAN+rVV10 is typically 20 to 40% too narrow, by our tests, and can be under half the real one."]}, "run_times": {"this_property": ["Our DFT code, r²SCAN single point, 2 runs (12 atoms): 11 s (36 k-points) and 29 s (135 k-points) on 4 vCPUs (AMD EPYC).", "Our DFT code, r²SCAN single point with band energies (12 atoms, 100 k-points, bands at 150 k-points): 32 s on 16 vCPUs (AMD EPYC).", "Our DFT code, r²SCAN single point with band energies, 2 runs (12 atoms): 19 s (4×4×4 k-mesh, bands at 4 k-points) and 25 s (100 k-points, bands at 5 k-points) on 4 vCPUs (AMD EPYC).", "Our DFT code, HSE06 single point with band energies (12 atoms, 4×4×4 k-mesh, bands at 2 k-points): 3.1 min on 16 vCPUs (AMD EPYC).", "Our DFT code, r²SCAN DFPT Γ-point phonons, permittivity and Born charges with their ground state (12 atoms, 135 k-points, further k-points of its own for the field's response): 3.8 min on 16 vCPUs (AMD EPYC).", "pydefect, finite-size charge corrections, 14 runs: 2 to 3 s each on 4 vCPUs (AMD EPYC), summing to 29 s.", "Its runs, timed or not, include those on the perfect crystal, and any on an element, but not those behind its hull of competing phases."]}}